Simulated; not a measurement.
{"material": "amorphous Si₇₄Zr₁₆B₁₀ oxide", "family": "silicate glasses and oxynitrides", "design": {"base": "Si", "second": "B", "second_percent": 10, "third": "Zr", "third_percent": 16, "fourth": null, "fourth_percent": 0, "nitrogen": 0}, "nominal_atomic_percent": {"B": 3.39, "O": 66.1, "Si": 25.08, "Zr": 5.42}, "method": "One cell of this glass, which learned potentials quenched from the melt and DFT then relaxed. One cell's values scatter about the glass's. Springs kept the hot anions from pairing. So fast a quench leaves more disorder than a real glass has, and the composition may really crystallise or unmix. VASP then calculated the cells in r²SCAN+rVV10 at one k-point, without spin. A learned potential proposes how the ions follow a strain or a field, and directions in which it slides are pinned. That can leave one cell's modulus a fifth too high. The moduli are Voigt's averages, an upper bound. Neighbours are counted within 1.32 times the cation's usual distance to its three nearest anions, and their means are over the cations. The mean bond length averages each kind of bond's median. The formation energy is from the elements' crystals and molecules, with no correction. The electrons' responses are plain r²SCAN's. The spectrum is of independent electrons on a finer mesh, with the empty bands raised by HSE06's shift. Tauc's line is fitted where α is 30,000 to 200,000 per cm, and no gap is given where it ends well below the cells' lowest transitions. The index is at 633 nm, from ε∞ in a finite field, with that spectrum's dispersion.", "check_against_measurements": {"summary": "Against measurements on dense films and bulk glasses of oxides and oxynitrides, this method's mean error, and its root-mean-square error in a change, were: density 1% low and 5% (45 cases); Young's modulus 18% low and 21% (29 cases); index 1% high and 3% (34 cases); dielectric constant κ 3% low and 37% (76 cases); Tauc gap 13% low and 23% (31 cases, and 1 with no value). Over amorphous materials of all sorts, they were 1% high and 2% for 50 bond lengths, and 1% high and 13% for 53 coordination numbers. No formation energy or thermal conductivity was compared.", "properties": {"density": {"bar": "met", "least_change_taken_as_resolved": "12%"}, "Young's modulus": {"bar": "missed, with an error in a change of 21% (23% among films), against a bar of 11% and 64% for predicting no change", "least_change_taken_as_resolved": "26%"}, "refractive index": {"bar": "missed, with an error in a change of 4.1% among films, against a bar of 3.5% and 19% for predicting no change", "least_change_taken_as_resolved": "7%"}, "dielectric constant κ": {"bar": "missed, with an error in a change of 37% (45% among films), against a bar of 15% and 90% for predicting no change", "least_change_taken_as_resolved": "45%"}, "Tauc gap": {"bar": "missed, with an error in a change of 23%, against a bar of 9% and 39% for predicting no change", "least_change_taken_as_resolved": "26%"}, "mean bond length": {"bar": "missed, with an error in a change of 2.7% among films, against a bar of 2% and 22% for predicting no change", "least_change_taken_as_resolved": "4%"}, "mean coordination number": {"bar": "missed, with an error in a change of 13% (15% among films), against a bar of 10% and 69% for predicting no change", "least_change_taken_as_resolved": "17%"}}}, "caution": "Some of these results are doubtful; see the notes after them.", "atoms_in_the_cell": {"B": 4, "O": 66, "Si": 25, "Zr": 5}, "density_g_per_cm3": 2.69, "youngs_modulus_gpa": 57.696, "mean_coordination": 4.059, "mean_bond_length_angstrom": 1.672, "formation_energy_ev_per_atom": -2.996, "static_dielectric_constant": 5.314, "refractive_index": 1.575, "tauc_gap_ev": 6.377, "bulk_modulus_gpa": 40.314, "shear_modulus_gpa": 22.869, "electronic_dielectric_constant": 2.443, "hse06_gap_between_levels_at_gamma_ev": 6.141, "failures": [], "structure_from_the_learned_potential": {"cubic_cell_side_angstrom": 11.186, "positions_angstrom": {"B": [[4.11, 8.928, 5.302], [4.344, 9.86, 10.619], [7.718, 4.317, 10.265], [3.689, 9.403, 1.548]], "O": [[3.165, 5.84, 3.056], [3.224, 3.136, 4.502], [1.706, 2.613, 10.751], [7.922, 9.144, 0.94], [10.812, 6.136, 8.76], [7.619, 9.39, 4.544], [7.567, 5.922, 1.39], [8.203, 2.521, 4.947], [9.961, 5.031, 2.174], [3.413, 9.989, 4.855], [8.643, 7.308, 3.334], [7.749, 2.977, 10.086], [4.736, 1.221, 3.719], [5.622, 6.829, 3.531], [0.886, 0.643, 1.259], [9.766, 2.741, 0.606], [10.152, 10.567, 2.584], [5.556, 9.966, 0.094], [7.298, 0.114, 2.78], [1.123, 6.924, 4.89], [5.474, 8.955, 5.191], [5.12, 4.01, 7.967], [1.22, 9.195, 5.916], [3.844, 10.609, 2.152], [6.362, 6.297, 6.39], [5.123, 1.38, 8.654], [7.956, 4.936, 3.838], [8.913, 4.977, 10.366], [1.728, 7.177, 7.628], [3.088, 0.285, 7.391], [0.746, 3.292, 1.913], [6.508, 4.934, 10.451], [0.931, 4.22, 4.646], [0.745, 6.818, 1.713], [1.351, 10.063, 3.27], [3.839, 8.255, 2.258], [3.058, 1.957, 1.769], [1.44, 0.519, 5.375], [5.827, 3.574, 4.304], [5.516, 1.374, 1.262], [0.608, 0.769, 7.966], [6.439, 7.524, 10.757], [11.137, 3.162, 8.835], [8.383, 6.846, 8.799], [9.68, 1.166, 9.608], [2.912, 5.056, 6.241], [3.33, 9.386, 0.208], [10.064, 7.306, 10.992], [4.861, 7.062, 8.496], [4.916, 2.042, 6.199], [0.181, 4.679, 11.045], [0.453, 9.248, 0.846], [7.186, 2.486, 7.376], [7.489, 2.731, 2.407], [4.164, 10.172, 9.323], [7.282, 9.433, 9.412], [5.543, 10.426, 7.1], [4.927, 6.055, 1.129], [7.427, 8.676, 6.721], [7.624, 0.2, 6.045], [1.896, 2.67, 6.729], [1.375, 7.385, 10.296], [3.495, 7.799, 5.845], [1.903, 4.97, 9.187], [9.619, 1.774, 7.02], [7.966, 0.93, 0.434]], "Si": [[6.334, 6.11, 0.362], [8.149, 1.696, 6.349], [1.779, 1.061, 6.879], [1.803, 10.241, 4.81], [6.744, 9.99, 5.983], [0.386, 7.678, 0.394], [1.833, 7.7, 6.102], [4.375, 6.739, 2.5], [8.579, 5.843, 2.622], [1.599, 2.092, 1.124], [7.062, 1.293, 1.733], [4.669, 2.498, 4.684], [4.263, 0.968, 2.195], [8.825, 1.946, 10.728], [10.648, 3.969, 1.124], [7.38, 3.401, 3.885], [5.59, 2.529, 7.608], [1.197, 6.456, 8.975], [0.438, 10.428, 1.963], [2.174, 3.785, 5.569], [10.545, 1.721, 8.343], [6.891, 9.125, 10.923], [9.557, 6.354, 9.757], [0.983, 3.816, 9.898], [4.513, 11.165, 8.094]], "Zr": [[4.577, 5.718, 7.149], [1.25, 5.739, 3.357], [6.973, 7.384, 4.833], [6.75, 7.778, 8.374], [8.432, 9.697, 2.744]]}}, "structure_relaxed_by_dft": {"cubic_cell_side_angstrom": 11.169, "positions_angstrom": {"B": [[4.107, 8.904, 5.29], [4.328, 9.83, 10.621], [7.699, 4.308, 10.238], [3.68, 9.379, 1.574]], "O": [[3.164, 5.814, 3.075], [3.22, 3.141, 4.511], [1.724, 2.616, 10.733], [7.933, 9.138, 0.936], [10.794, 6.128, 8.735], [7.598, 9.369, 4.526], [7.552, 5.919, 1.375], [8.196, 2.528, 4.934], [9.941, 5.023, 2.152], [3.411, 9.966, 4.844], [8.652, 7.309, 3.315], [7.726, 2.961, 10.07], [4.738, 1.221, 3.723], [5.636, 6.813, 3.527], [0.887, 0.65, 1.238], [9.754, 2.731, 0.59], [10.139, 10.598, 2.594], [5.543, 9.94, 0.116], [7.28, 0.11, 2.788], [1.105, 6.891, 4.871], [5.471, 8.927, 5.201], [5.104, 4.018, 7.955], [1.214, 9.174, 5.889], [3.844, 10.596, 2.154], [6.317, 6.297, 6.397], [5.121, 1.377, 8.648], [7.948, 4.939, 3.825], [8.899, 4.962, 10.327], [1.732, 7.174, 7.611], [3.096, 0.272, 7.375], [0.748, 3.295, 1.908], [6.491, 4.933, 10.426], [0.905, 4.19, 4.644], [0.744, 6.806, 1.707], [1.36, 10.048, 3.247], [3.829, 8.241, 2.301], [3.056, 1.959, 1.785], [1.446, 0.521, 5.358], [5.82, 3.577, 4.29], [5.51, 1.375, 1.257], [0.609, 0.745, 7.946], [6.432, 7.527, 10.741], [11.133, 3.146, 8.815], [8.355, 6.854, 8.787], [9.665, 1.152, 9.584], [2.871, 5.062, 6.241], [3.318, 9.348, 0.233], [10.042, 7.283, 10.977], [4.834, 7.074, 8.517], [4.924, 2.036, 6.194], [0.186, 4.674, 11.015], [0.424, 9.237, 0.848], [7.181, 2.496, 7.368], [7.485, 2.732, 2.39], [4.155, 10.155, 9.328], [7.269, 9.448, 9.397], [5.549, 10.38, 7.115], [4.909, 6.059, 1.127], [7.445, 8.66, 6.704], [7.603, 0.211, 6.029], [1.902, 2.66, 6.735], [1.369, 7.376, 10.279], [3.486, 7.77, 5.824], [1.912, 4.969, 9.163], [9.613, 1.772, 7.0], [7.96, 0.91, 0.434]], "Si": [[6.315, 6.109, 0.353], [8.141, 1.704, 6.336], [1.786, 1.05, 6.868], [1.803, 10.226, 4.789], [6.744, 9.973, 5.974], [0.378, 7.668, 0.39], [1.822, 7.674, 6.075], [4.37, 6.722, 2.516], [8.567, 5.844, 2.603], [1.607, 2.096, 1.122], [7.056, 1.285, 1.731], [4.664, 2.501, 4.684], [4.264, 0.968, 2.199], [8.807, 1.93, 10.703], [10.631, 3.961, 1.108], [7.372, 3.402, 3.869], [5.584, 2.534, 7.606], [1.197, 6.451, 8.955], [0.433, 10.427, 1.954], [2.156, 3.778, 5.571], [10.537, 1.706, 8.323], [6.889, 9.128, 10.912], [9.535, 6.346, 9.731], [0.996, 3.81, 9.873], [4.515, 11.138, 8.095]], "Zr": [[4.536, 5.733, 7.158], [1.238, 5.695, 3.336], [6.985, 7.363, 4.84], [6.72, 7.798, 8.364], [8.435, 9.686, 2.744]]}}, "notes_on_the_results": {"known_limit": "Over the 6 cells of amorphous Si₇₄Zr₁₆B₁₀ oxide, 2 of the 20 B atoms have only two neighbours. The learned potential's fast quench often leaves such atoms, so boron's coordination here, and the properties that depend on it, needn't be a real glass's."}, "run_times": ["melt and quench on the learned potential PET-MAD-S 1.6, 6 runs (98 to 100 atoms): 3,098 to 3,326 s each on 4 vCPUs (Intel Xeon).", "r²SCAN+rVV10 relaxation in VASP, 6 runs (98 to 100 atoms): 312 to 757 s each on 16 vCPUs (AMD EPYC).", "r²SCAN response to a field in VASP, 4 runs (98 to 100 atoms): 918 to 2,392 s each on 16 vCPUs (AMD EPYC, Intel Xeon).", "r²SCAN+rVV10 force constants in VASP, 4 runs (98 to 100 atoms): 479 to 672 s each on 16 vCPUs (AMD EPYC, Intel Xeon).", "r²SCAN+rVV10 elastic constants in VASP, 6 runs (98 to 100 atoms): 685 to 1,721 s each on 16 vCPUs (AMD EPYC, Intel Xeon).", "HSE06 levels in VASP, 4 runs (98 to 100 atoms): 134 to 188 s each on 16 vCPUs (AMD EPYC, Intel Xeon).", "r²SCAN optical spectrum in VASP, 4 runs (98 to 100 atoms): 443 to 1,215 s each on 16 vCPUs (AMD EPYC, Intel Xeon).", "r²SCAN response to a field in VASP (again, by damped steps, as the Born charges had missed their sum rule) (100 atoms): 1,841 s on 16 vCPUs (Intel Xeon)."]}